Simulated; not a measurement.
{"formula": "TiZn", "space_group": "P4/mmm", "property": "magnetic ordering temperature, exchange couplings and magnons", "method": {"name": "r²SCAN linear response, with a classical Monte Carlo", "program": "The DFT code and UppASD 6.0.2"}, "notes": ["The spins are turned slightly, with all the electrons free to relax, and the energy is mapped on E = −Σ J e·e over pairs of unit vectors, so a positive J favours parallel spins.", "The Curie–Weiss temperature is much rougher than an ordering temperature, and can have the wrong sign where couplings compete.", "A coupling's neighbours are the number of such pairs that an atom of its first site has, on average.", "The remaining notes are on the crystal's structure and ground state.", "r²SCAN can give a metal moments that are too large, or that the real one lacks, and can choose the wrong order."], "caution": "Some of these results are doubtful; see the notes after them.", "structure": {"cell": {"a": 2.822, "c": 3.858}, "sites": [["Ti", "1a", 0, 0, 0], ["Zn", "1d", 0.5, 0.5, 0.5]], "relaxed_in": "r²SCAN", "starting_structure": "a calculated one from the Open Quantum Materials Database"}, "values": {"neel_temperature_K": 162, "mean_field_temperature_K": 324, "curie_weiss_temperature_K": 253, "model_keeps_the_order": true, "magnon_bandwidth_meV": 411, "fastest_magnon_speed_km_per_s": 10, "mean_spins_with_what_they_induce_μB": {"Ti": 0.95}, "chief_couplings": [{"pair": "Ti–Ti", "distance_Å": 2.82, "neighbours": 4, "spins": "parallel", "J_meV": 23.9}, {"pair": "Ti–Ti", "distance_Å": 3.86, "neighbours": 2, "spins": "opposed", "J_meV": 2.0}, {"pair": "Ti–Ti", "distance_Å": 3.99, "neighbours": 4, "spins": "parallel", "J_meV": -5.9}, {"pair": "Ti–Ti", "distance_Å": 4.78, "neighbours": 8, "spins": "opposed", "J_meV": -3.4}, {"pair": "Ti–Ti", "distance_Å": 5.55, "neighbours": 8, "spins": "opposed", "J_meV": 1.0}, {"pair": "Ti–Ti", "distance_Å": 5.64, "neighbours": 4, "spins": "parallel", "J_meV": 3.0}]}, "ground_state": {"method": "r²SCAN", "program": "dft", "energy_above_hull_meV_per_atom": 0, "magnetic_order": "antiferromagnetic"}, "notes_on_the_results": {"notes": ["In this calculation it is a metal.", "All of one atom's couplings add up to: Ti +83.9 meV. In such a sum each counts as positive where it favours this order. The model fades them out between 12 and 24 Å, and each sum is of the faded ones, though the chief couplings are given whole. In the model, parallel spins lie 9.2 meV per spin above this order, with the structure held.", "In the model this order is stable against every small turn, so no spiral, canting or other order lies lower.", "In one direction its order has next to no stiffness, since its layers or chains are hardly coupled or since couplings cancel, and a lone layer or chain of such spins never quite orders. So the Monte Carlo's figure is only an estimate: the temperature at which the order spreads across the finite sample that was simulated, or across one of its layers. Whether and where the real crystal orders would depend on its anisotropy and on quantum fluctuations, which are left out. Couplings that oppose this order cancel 45% of those that favour it. The Monte Carlo's figure is sensitive to errors in that share.", "The magnons are from linear spin-wave theory without anisotropy. The long waves' speed in the slowest direction couldn't be settled. The higher magnons would be broadened by the electrons' spin flips. The model holds these small moments at a fixed size, so its magnons may be far off.", "The response is on a k-mesh of 1,600 points, with a smearing of 0.1 eV.", "Moments this small change their size as they turn, which the model leaves out, so the temperatures may be wrong by a factor of two or more.", "A metal's distant couplings converge slowly. In our test on 142 metals of up to 16 atoms, by the force theorem, a k-mesh 1.5 times as fine, with the couplings faded out by 36 Å, changed the mean-field temperature by a median 1%. It changed those stiffnesses and magnon speeds that we would give as values by a median 3%, and one in ten by over 14%, and it reversed the order's stability against small turns in 9 of the metals."]}, "run_times": {"this_property": ["r²SCAN single point (4 atoms, 256 k-points, spin-polarised, light settings): 5 s on 4 vCPUs (AMD EPYC).", "r²SCAN single point with exchange couplings (4 atoms, 1,600 k-points, spin-polarised): 7.0 min on 4 vCPUs (Intel Xeon).", "UppASD, classical Heisenberg Monte Carlo temperature scan with the model's ground state and spin waves (2 spins and 1,892 couplings per cell, supercells of some thousands of spins): 8.6 min on 4 vCPUs (AMD EPYC).", "Together these used 62 vCPU-minutes."]}}